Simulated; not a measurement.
{"formula": "CuSbS2", "space_group": "Pnma", "property": "point defect", "of": {"defect": "Te on Sb's site"}, "method": {"name": "HSE06 supercell at one k-point, with the atoms held where r²SCAN+rVV10 left them after a search in PBEsol, and corrected for its size", "program": "VASP 6.6.1, with our DFT code for the band gap and the permittivities, and pydefect 0.10.1 for the correction", "known_error": "Twenty donors' levels were 0.13 eV from measured ones on average, but the eight deeper than 0.1 eV were 0.3 off and the worst 1.2."}, "notes": ["Charges from +1 to −1 were calculated, in a supercell of 64 atoms whose images lie 9.7 Å apart. There, at one mean-value k-point, away from Γ, VASP relaxed nine defect structures with PBEsol, and then, with r²SCAN+rVV10, the best at each charge that the defect held. A relaxation stops, often at its first step in the second functional, once it is predicted to gain under 4 meV more in the first or 8 meV in the second, and that gain is counted. One that runs out of steps may have up to 50 meV left. The size correction (after Kumagai and Oba) uses a static permittivity of 15 to 38 by axis.", "VASP then ran HSE06 on four of the defect's structures and on the perfect cell, with the atoms held. Those are the states that were stable in r²SCAN or might become so, and the hybrid hasn't tested any other charge. The valence-band top is the perfect cell's highest level, moved by r²SCAN's step from its k-point to the true top, and the gap of 1.6 eV is HSE06's by our DFT code. These values leave out spin–orbit coupling, which hardly changes the ground state's gap.", "Only the nearest neighbours are listed, so longer bonds may be left out.", "The remaining notes are on the crystal's structure and ground state.", "r²SCAN+rVV10 puts Cu's and Ag's filled d levels too high, so such a compound's gap is typically 0.6 to 1.1 eV too narrow, and can close."], "caution": "The crystal's structure or ground state is in some doubt; see the notes after the results.", "structure": {"cell": {"a": 6.045, "b": 3.772, "c": 14.41}, "sites": [["Cu", "4c", 0.2458, 0.25, 0.1736], ["Sb", "4c", 0.2738, 0.25, 0.9364], ["S", "4c", 0.1216, 0.25, 0.3224], ["S", "4c", 0.378, 0.25, 0.5986]], "relaxed_in": "r²SCAN+rVV10", "starting_structure": "a measured one from the Crystallography Open Database"}, "values": {"host_band_gap_eV": 1.62, "stable_charges": [1, -1], "further_charges_may_be_stable": true, "transition_levels": [{"charges": "+1/-1", "above_valence_band_eV": 0.76, "below_conduction_band_eV": 0.86}]}, "ground_state": {"method": "r²SCAN+rVV10", "program": "our DFT code", "energy_above_hull_meV_per_atom": 2, "magnetic_order": "none"}, "notes_on_the_results": {"notes": ["As the Fermi level rises through the gap, the defect's charge goes from +1 to −1. (+1/−1) lies 0.76 eV above the valence-band top and 0.86 eV below the conduction-band bottom. It takes more than one electron at once, but there the charge 0 lies 0.07 eV higher, so near that a negative U isn't shown.", "Counting from the valence-band top, the study from r²SCAN+rVV10's energies, in the same gap, has (+1/−1) at 0.92 eV.", "At a charge of +1, it has 3 S at 2.42 to 2.55 Å, where Sb had 3 S at 2.44 to 2.58 Å. At a charge of −1, it has 4 S at 2.54 to 3.09 Å, where Sb had 5 S at 2.44 to 3.14 Å (of which 1 S is now 3.18 Å away), and one S atom has moved 0.7 Å away from the defect's site.", "The remaining notes are on the crystal's structure and ground state.", "Learned potentials relaxed some other structures of this formula and put them higher, and DFT didn't calculate them, so one may still be lower."]}, "run_times": {"this_property": ["Our DFT code, r²SCAN single point, 2 runs (16 atoms): 13 s (30 k-points) and 25 s (120 k-points) on 4 vCPUs (Intel Xeon).", "Our DFT code, r²SCAN single point with band energies (16 atoms, 30 k-points, bands at 56 k-points): 8 s on 16 vCPUs (AMD EPYC).", "Our DFT code, r²SCAN single point with band energies, 5 runs (16 atoms): from 12 s (30 k-points, bands at 15 k-points) to 23 s (30 k-points, bands at 29 k-points) on 4 vCPUs, summing to 89 s.", "Our DFT code, HSE06 single point with band energies (16 atoms, 64 k-points, bands at 4 k-points): 4.4 min on 16 vCPUs (AMD EPYC).", "Our DFT code, r²SCAN DFPT Γ-point phonons, permittivity and Born charges with their ground state (16 atoms, 80 k-points, further k-points of its own for the field's response): 1.9 min on 16 vCPUs (AMD EPYC).", "pydefect, finite-size charge corrections, 14 runs: 2 to 4 s each on 4 vCPUs, summing to 39 s.", "Its runs, timed or not, include those on the perfect crystal, and the semilocal search for the defect's structures."]}}